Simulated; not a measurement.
{"formula": "Rb4ICl3", "space_group": "I4/mmm", "property": "band gap", "method": {"name": "HSE06, without phonons or spin–orbit coupling, but for the values that name the coupling", "program": "dft"}, "notes": ["The change that spin–orbit coupling makes to the gap is from HSE06 made self-consistent with it.", "Coordinates of k are in the reciprocal axes of the conventional cell."], "structure": {"cell": {"a": 6.804, "c": 13.472}, "sites": [["Rb", "4c", 0, 0.5, 0], ["Rb", "4e", 0, 0, 0.2642], ["I", "2a", 0, 0, 0], ["Cl", "2b", 0, 0, 0.5], ["Cl", "4d", 0, 0.5, 0.25]], "relaxed_in": "r²SCAN+rVV10", "starting_structure": "a calculated one from the Alexandria database"}, "values": {"band_gap_eV": 5.45, "gap_type": "indirect, but nearly direct", "valence_top_at": "zone-boundary point k = (0, 0, 1)", "conduction_bottom_at": "Γ", "least_direct_gap_eV": 5.47, "least_direct_gap_at": "Γ", "band_gap_with_spin_orbit_eV": 5.15, "least_direct_gap_with_spin_orbit_eV": 5.17}, "ground_state": {"method": "r²SCAN+rVV10", "program": "dft", "energy_above_hull_meV_per_atom": 39, "band_gap_eV": 4.83, "band_gap_with_spin_orbit_eV": 4.56, "magnetic_order": "none"}, "notes_on_the_results": {"on_the_method": {"known_error": "In our tests on ten ionic halides to which it gave 4 to 6 eV, HSE06 was 1.1 to 2.6 eV narrower than the measured band gap."}}, "run_times": {"this_property": ["HSE06 single point with band energies (8 atoms, 16 k-points, bands at 2 k-points): 16 s on 16 vCPUs (Intel Xeon).", "HSE06 single point (8 atoms, 16 k-points): 7 s on 16 vCPUs (Intel Xeon).", "HSE06+SOC single point (8 atoms, 16 k-points): 48 s on 16 vCPUs (Intel Xeon).", "Together these used 19 vCPU-minutes."]}}